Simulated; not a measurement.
{"formula": "La2Pt3ZnSi4", "space_group": "P-4m2", "property": "Bader charges", "method": {"name": "r²SCAN, with Bader's analysis of the density", "program": "our DFT code", "known_error": "In our tests on over 100 crystals, our DFT code's and VASP's mean charges of an element differed by 0.01 e in the median, and by about 0.3 e at most, in perchlorates, where our DFT code's match a calculation with all the electrons."}, "notes": ["Sites are numbered by element in the order of the structure's list, and are given only where an element's atoms differ by 0.05 e or more.", "A Bader charge is not an oxidation state: in a salt it's usually smaller, and in an alloy it also counts how the atoms share the space.", "Our own script averages the atoms' charges, and gives any maximum of the density on a bond between two like atoms of a non-metal or metalloid to those atoms.", "Electrons between the atoms, as in an electride, count as an atom's unless the density has a maximum there.", "The values leave out spin–orbit coupling."], "structure": {"cell": {"a": 4.271, "c": 10.035}, "sites": [["La", "2g", 0, 0.5, 0.2533], ["Pt", "1a", 0, 0, 0], ["Pt", "2g", 0, 0.5, 0.6182], ["Zn", "1b", 0.5, 0.5, 0], ["Si", "1c", 0.5, 0.5, 0.5], ["Si", "1d", 0, 0, 0.5], ["Si", "2g", 0, 0.5, 0.8643]], "relaxed_in": "r²SCAN", "starting_structure": "a calculated one from the Alexandria database"}, "values": {"mean_charges_e": {"La": 1.6, "Pt": -1.76, "Zn": 0.13, "Si": 0.49}, "charges_of_unlike_sites_e": {"Pt1": -1.38, "Pt2": -1.96, "Si1": 0.91, "Si2": 0.9, "Si3": 0.08}, "mean_basin_volumes_Å3": {"La": 20.3, "Pt": 24.1, "Zn": 14.3, "Si": 14.0}}, "ground_state": {"method": "r²SCAN", "program": "our DFT code", "energy_above_hull_meV_per_atom": 0, "magnetic_order": "none"}, "run_times": {"this_property": ["Our DFT code, r²SCAN single point with Bader charges (10 atoms, 486 k-points): 49 s on 4 vCPUs (AMD EPYC)."]}}